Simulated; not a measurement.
{"formula": "K3LuSi3O9", "space_group": "Pmn2_1", "property": "Bader charges", "method": {"name": "r²SCAN, with Bader's analysis of the density", "program": "our DFT code", "known_error": "In our tests on over 100 crystals, our DFT code's and VASP's mean charges of an element differed by 0.01 e in the median, and by about 0.3 e at most, in perchlorates, where our DFT code's match a calculation with all the electrons."}, "notes": ["Sites are numbered by element in the order of the structure's list, and are given only where an element's atoms differ by 0.05 e or more.", "A Bader charge is not an oxidation state: in a salt it's usually smaller, and in an alloy it also counts how the atoms share the space.", "Our own script averages the atoms' charges, and gives any maximum of the density on a bond between two like atoms of a non-metal or metalloid to those atoms.", "The remaining notes are on the crystal's structure and ground state.", "The gap in r²SCAN is typically 20 to 30% too narrow, by our tests."], "caution": "The crystal's structure or ground state is in some doubt; see the notes after the results.", "values": {"mean_charges_e": {"K": 0.87, "Lu": 2.27, "Si": 3.31, "O": -1.65}, "charges_of_unlike_sites_e": {"O1": -1.71, "O2": -1.7, "O3": -1.62, "O4": -1.62, "O5": -1.61, "O6": -1.63, "O7": -1.71, "O8": -1.7, "O9": -1.62, "O10": -1.62}, "mean_basin_volumes_Å3": {"K": 20.4, "Lu": 11.8, "Si": 2.8, "O": 17.7}}, "structure": {"cell": {"a": 13.76, "b": 5.778, "c": 12.78}, "sites": [["K", "2a", 0, 0.1629, -0.0444], ["K", "2a", 0, 0.175, 0.2113], ["K", "2a", 0, 0.7452, 0.7491], ["K", "2a", 0, 0.8414, 0.5], ["K", "4b", 0.214, 0.6573, 0.2734], ["Lu", "4b", 0.2375, 0.1607, 0.1099], ["Si", "4b", 0.1105, 0.664, 0.0181], ["Si", "4b", 0.1155, 0.3267, 0.5896], ["Si", "4b", 0.2168, 0.1609, 0.3966], ["O", "2a", 0, 0.3872, 0.6012], ["O", "2a", 0, 0.6763, -0.0371], ["O", "4b", 0.1252, 0.8819, 0.0942], ["O", "4b", 0.122, 0.4145, 0.0714], ["O", "4b", 0.1666, 0.5512, 0.6376], ["O", "4b", 0.1407, 0.0851, 0.6456], ["O", "4b", 0.1318, 0.3079, 0.4612], ["O", "4b", 0.1802, 0.6934, 0.913], ["O", "4b", 0.1884, 0.1664, 0.2753], ["O", "4b", 0.2231, 0.9059, 0.4458]], "relaxed_in": "r²SCAN", "starting_structure": "a measured one from the Crystallography Open Database"}, "ground_state": {"method": "r²SCAN", "program": "our DFT code", "energy_above_hull_meV_per_atom": 2, "magnetic_order": "none"}, "notes_on_the_results": {"notes": ["The basins leave out 5% of the cell, where the density is under 0.001 electrons per bohr³.", "The remaining notes are on the crystal's structure and ground state.", "The crystal's relaxation moved far from the starting structure."]}, "run_times": {"this_property": ["Our DFT code, r²SCAN single point with Bader charges (64 atoms, 40 k-points): 87 s on 16 vCPUs (AMD EPYC)."]}}